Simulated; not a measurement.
{"formula": "GdI", "space_group": "R-3m", "property": "electric field gradients and quadrupole couplings", "method": {"name": "r²SCAN+rVV10", "program": "dft", "known_error": "In our tests on 74 crystals, none a known magnet or with a U, 83 quadrupole couplings lay typically 10% from the measured ones, but small ones can be far off, and in four salts with nearly degenerate d orbitals Fe's Mössbauer splittings were mostly 1.6 to 3 times too large."}, "notes": ["The gradients are for atoms at rest. Vzz is the tensor's principal value of largest size. A coupling is the size of eQVzz/h, for the isotope's tabulated quadrupole moment Q (Stone, IAEA, INDC(NDS)-0833, 2021).", "Spin–orbit coupling is left out, which can move the gradients at and beside Gd and I. In our tests it moved some heavy elements' by next to nothing, and Bi's in Bi₂Se₃ by over half.", "The gradient at Gd is less sure than the known error says: in our tests on three metals, Gd's was 0.4 to 1.6 times the measured one.", "The gradients are those of the magnetic state, whose order, uneven filling of the orbitals or slight distortion can give a site a gradient or an asymmetry that the structure's symmetry forbids. Where it makes a site's atoms differ, the largest is given. An NQR line leaves out the hyperfine field of that order, which would split it.", "The remaining notes are on the crystal's structure and ground state.", "Without a U, r²SCAN+rVV10 can turn an insulating oxide or halide with moments into a metal."], "caution": "Some of these results are doubtful; see the notes after them.", "values": {"sites": {"Gd": {"Vzz_1e21_V_per_m2": -5.4, "asymmetry": 0.0, "isotope": "155Gd", "quadrupole_coupling_size_MHz": 166, "highest_NQR_line_MHz": 82.9}, "I": {"Vzz_1e21_V_per_m2": 6.45, "asymmetry": 0.01, "Vzz_axis": "along c", "isotope": "127I", "quadrupole_coupling_size_MHz": 107, "highest_NQR_line_MHz": 32.2}}}, "structure": {"cell": {"a": 3.989, "c": 31.306}, "sites": [["Gd", "6c", 0, 0, 0.2097], ["I", "6c", 0, 0, 0.3895]], "relaxed_in": "r²SCAN+rVV10", "starting_structure": "a calculated one from the Alexandria database"}, "ground_state": {"method": "r²SCAN+rVV10", "program": "dft", "energy_above_hull_meV_per_atom": 29, "magnetic_order": "ferromagnetic", "kind_of_order_is_decided_in_this_method": false}, "notes_on_the_results": {"notes": ["By Löwdin's projections, I's p orbital along the axis of Vzz holds 1.73 electrons, and the two across it 1.75 each on average. These counts move charge from anions to cations, so they compare only between sites with like neighbours, and to about 0.03 electron. In our tests an imbalance of under 0.2 electron followed the gradient poorly.", "At Gd, a coarser mesh of k-points may change the gradient by up to a quarter, or by 0.04 × 10²¹ V/m² where it is small.", "The remaining notes are on the crystal's structure and ground state.", "The crystal's relaxation began in space group C2/m with 4 atoms in the primitive cell, and ended within 0.03 Å of the higher symmetry of space group R-3m.", "The magnetic order is undecided, since the lowest states are too close to rank with confidence.", "r²SCAN+rVV10 can choose the wrong magnetic order in a metal."]}, "run_times": {"this_property": ["r²SCAN+rVV10 single point with electric field gradients, 2 runs (4 atoms, spin-polarised): 3.0 min (2,808 k-points) and 8.0 min (7,056 k-points) on 16 vCPUs (Intel Xeon).", "r²SCAN+rVV10 single point (4 atoms, 1,600 k-points, spin-polarised): 1.9 min on 16 vCPUs (Intel Xeon).", "Together these used 3.4 vCPU-hours."]}}